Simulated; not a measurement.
{"formula": "Bi2CuS4", "space_group": "Pnma", "property": "orbital make-up of the electronic states", "method": {"name": "r²SCAN+rVV10, with Löwdin's projections of the states", "program": "our DFT code", "known_error": "In our tests on 61 crystals, our DFT code and VASP agreed within 0.05 eV on a centre and 1 point on a share nine times in ten, but another choice of orbitals often changes a share by 10 to 60% of itself, and typically moves a centre by 0.1 eV, or by 0.3 for an early metal's d and 0.7 for a metal's p."}, "notes": ["Our DFT code projects the states on free atoms' orbitals, made orthogonal by Löwdin's method, and our own script averages over energy, so counts and shares are approximate.", "A shell's centre is the mean energy of the middle 80% of its filled states, over all its element's atoms, and its marks are the means around their 10% and 90% points. Its count includes its share of the bonds, so a formally empty shell has one too.", "Energies are from the Fermi level, and states are counted down to −12 eV, or −17 for Bi 6s, Bi 6p and S 3p. A shell may have gaps between its marks, so its centre is a mean and needn't be a level. Weight in a distant band can pull a mark far out, and the centre too.", "Densities of states are of both spins, and are converged to about 5%, except beside narrow peaks and in dips. Those at the Fermi level are averaged over about 0.1 eV, so beside a steep edge they take in its tail.", "The rest of the states lies in shells that aren't named, such as most elements' outer s, or in no orbital, as between the atoms. Most metals' empty p shells aren't projected on, so their neighbours' counts and shares take in part of that weight.", "These states are calculated without spin–orbit coupling, which would split Bi 6p."], "values": {"filled_shells": {"Bi 6s": {"electrons_per_atom": 1.9, "centre_eV": -10.16, "lower_mark_eV": -13.8, "upper_mark_eV": -3.1}, "Bi 6p": {"electrons_per_atom": 2.2, "centre_eV": null, "lower_mark_eV": null, "upper_mark_eV": -1.7}, "Cu 3d": {"electrons_per_atom": 9.6, "centre_eV": -2.11, "lower_mark_eV": -3.7, "upper_mark_eV": -0.7}, "S 3p": {"electrons_per_atom": 4.7, "centre_eV": -2.63, "lower_mark_eV": -5.2, "upper_mark_eV": -0.5}}, "states_at_the_fermi_level_per_eV_per_atom": 0.62, "mean_states_per_eV_per_atom_in_ranges_from_the_fermi_level": {"−1.5 to 0 eV": 0.81, "−0.3 to 0 eV": 0.81, "0 to 0.3 eV": 0.41, "0 to 1.5 eV": 0.096}, "shares_at_the_fermi_level_percent": {"S 3p": 67, "Cu 3d": 20, "Bi 6s": 7, "Bi 6p": 3, "the rest": 3}, "states_at_the_fermi_level_per_eV_per_atom_of_its_element": {"Bi 6s": 0.16, "Bi 6p": 0.067, "Cu 3d": 0.86, "S 3p": 0.72}}, "structure": {"cell": {"a": 12.861, "b": 4.023, "c": 13.498}, "sites": [["Bi", "4c", 0.1162, 0.25, 0.069], ["Bi", "4c", 0.1198, 0.25, 0.6822], ["Cu", "4c", 0.1512, 0.25, 0.3768], ["S", "4c", 0.0239, 0.25, 0.874], ["S", "4c", 0.2348, 0.25, 0.2384], ["S", "4c", 0.2423, 0.25, 0.5149], ["S", "4c", 0.4868, 0.25, 0.0941]], "relaxed_in": "r²SCAN+rVV10", "starting_structure": "a calculated one from the Alexandria database"}, "ground_state": {"method": "r²SCAN+rVV10", "program": "our DFT code", "energy_above_hull_meV_per_atom": 128, "magnetic_order": "none"}, "notes_on_the_results": {"notes": ["Part of Bi 6p lies far down, among the s bands, which pull its lower mark down to −12.6 eV, and can pull its centre too, which comes out at −4.58 eV, so neither is given as a value.", "Within 1.5 eV of the Fermi level the density of states, per eV and atom and averaged over about 0.1 eV, is highest (1.24) at the lower end of that range. Unaveraged, it is under 0.002, as in a gap or a very light band, from about +0.48 to +1.68 eV.", "The remaining notes are on the crystal's structure and ground state.", "The ground state's Fermi level lies about 0.5 eV below a gap of about 1.2 eV, with 4 holes between them for every 28 atoms."]}, "run_times": {"this_property": ["Our DFT code, r²SCAN+rVV10 single point with density of states (28 atoms, 81 k-points, 400-point k-mesh for the density of states): 1.9 min on 16 vCPUs (Intel Xeon)."]}}